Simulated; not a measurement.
{"material": "amorphous Ti₆₄Ge₃₆ oxide", "family": "optical oxide films and glasses", "design": {"base": "Ge", "second": "Ti", "second_percent": 64, "third": null, "third_percent": 0, "fourth": null, "fourth_percent": 0}, "nominal_atomic_percent": {"Ge": 12.0, "O": 66.67, "Ti": 21.33}, "method": "The learned potential PET-MAD-S 1.6 cooled 6 melts of about 100 atoms (starting temperature 3000 to 3300 K) at 65 to 73 K/ps, with its pressure corrected to DFT's, to 45% of their starting temperature, and then to 300 K in a few ps. r²SCAN+rVV10 then relaxed each glass's atoms and volume at 0 K. Springs kept the hot anions from pairing. So fast a quench leaves more disorder than a real glass has, and the composition may really crystallise or unmix. VASP then calculated the cells in r²SCAN+rVV10 at one k-point, without spin. A cell counts as relaxed if no force is over 0.15 eV/Å. A learned potential proposes how the ions follow a strain or a field, and directions in which it slides are pinned. That can leave one cell's modulus a fifth too high. The moduli are Voigt's averages, an upper bound. Neighbours are counted within 1.32 times the cation's usual distance to its three nearest anions, and their means are over the cations. The mean bond length averages each kind of bond's median. The formation energy is from the elements' crystals and molecules, whose runs had their own cutoff and k-meshes, with no correction. The electrons' responses are plain r²SCAN's. The spectrum is of independent electrons on a finer mesh, with the empty bands raised by HSE06's shift. Tauc's line is fitted where α is 30,000 to 200,000 per cm, and no gap is given where it ends well below the cells' lowest transitions. The index is at 633 nm, from ε∞ in a finite field, with that spectrum's dispersion.", "check_against_measurements": {"summary": "Against measurements on dense films and bulk glasses of oxides and oxynitrides, this method's mean error, and its root-mean-square error in a change, were: density 1% low and 5% (45 cases); Young's modulus 18% low and 21% (29 cases); index 1% high and 3% (34 cases); dielectric constant κ 3% low and 37% (76 cases); Tauc gap 13% low and 23% (31 cases, and 1 with no value). Over amorphous materials of all sorts, they were 1% high and 2% for 50 bond lengths, and 1% high and 13% for 53 coordination numbers. No formation energy or thermal conductivity was compared.", "properties": {"density": {"bar": "met", "least_change_taken_as_resolved": "12%"}, "Young's modulus": {"bar": "missed, with an error in a change of 21% (23% among films), against a bar of 11% and 64% for predicting no change", "least_change_taken_as_resolved": "26%"}, "refractive index": {"bar": "missed, with an error in a change of 4.1% among films, against a bar of 3.5% and 19% for predicting no change", "least_change_taken_as_resolved": "7%"}, "dielectric constant κ": {"bar": "missed, with an error in a change of 37% (45% among films), against a bar of 15% and 90% for predicting no change", "least_change_taken_as_resolved": "57%"}, "Tauc gap": {"bar": "missed, with an error in a change of 23%, against a bar of 9% and 39% for predicting no change", "least_change_taken_as_resolved": "26%"}, "mean bond length": {"bar": "missed, with an error in a change of 2.7% among films, against a bar of 2% and 22% for predicting no change", "least_change_taken_as_resolved": "4%"}, "mean coordination number": {"bar": "missed, with an error in a change of 13% (15% among films), against a bar of 10% and 69% for predicting no change", "least_change_taken_as_resolved": "17%"}}}, "density_g_per_cm3": {"mean": 3.945, "standard_error": 0.046, "cells": 6}, "youngs_modulus_gpa": {"mean": 89.74, "standard_error": 6.573, "cells": 6}, "refractive_index": {"mean": 2.126, "standard_error": 0.014, "cells": 4}, "static_dielectric_constant": {"mean": 16.218, "standard_error": 0.544, "cells": 4}, "tauc_gap_ev": {"mean": 4.269, "standard_error": 0.024, "cells": 4}, "mean_coordination": {"mean": 4.895, "standard_error": 0.063, "cells": 6}, "mean_bond_length_angstrom": {"mean": 1.864, "standard_error": 0.004, "cells": 6}, "formation_energy_ev_per_atom": {"mean": -2.712, "standard_error": 0.004, "cells": 6}, "reuss_lower_bound_on_youngs_modulus_gpa": 82.372, "neighbours": {"Ge": {"O": {"number": 4.292, "median_distance_angstrom": 1.768}}, "O": {"Ge": {"number": 0.772, "median_distance_angstrom": 1.768}, "Ti": {"number": 1.675, "median_distance_angstrom": 1.908}}, "Ti": {"O": {"number": 5.234, "median_distance_angstrom": 1.908}}}, "spectrum": {"note": "Near and below the gap it includes the defect states that so fast a quench leaves.", "photon_energy_ev": [3.3, 3.8, 4.3, 4.8, 5.3, 5.8, 6.3, 6.8, 7.3], "epsilon_2": [0.0, 0.0, 0.024, 1.033, 3.251, 4.781, 4.929, 4.574, 4.446]}, "notes_on_the_results": {"remarks": ["HSE06's highest filled and lowest empty levels at Γ, which may be a defect's, lie 4.18, 4.41, 4.36, 4.24 eV apart in the cells. It puts the six levels on each side of the gap 1.23 eV further apart, on average, than r²SCAN does.", "Tauc's line is fitted to the cells' mean r²SCAN spectrum of independent electrons, raised by that much, where α is 30,000 to 200,000 cm⁻¹. α first reaches 10,000 cm⁻¹ at 4.45 eV and 100,000 cm⁻¹ at 4.85 eV.", "The cells' own indices are 2.150, 2.103, 2.149, 2.100, and those cells' mean density is 3.982 g/cm³."]}, "run_times": ["melt and quench on the learned potential PET-MAD-S 1.6 (with VASP's single points, to correct its pressure), 6 runs (99 to 102 atoms): 3,478 to 10,028 s each on 4 vCPUs (AMD EPYC, Intel Xeon).", "r²SCAN+rVV10 relaxation in VASP, 6 runs (99 to 102 atoms): 699 to 3,529 s each on 16 vCPUs (AMD EPYC).", "r²SCAN response to a field in VASP, 4 runs (99 to 102 atoms): 1,085 to 2,221 s each on 16 vCPUs (AMD EPYC).", "r²SCAN+rVV10 force constants in VASP, 4 runs (99 to 102 atoms): 646 to 1,833 s each on 16 vCPUs (AMD EPYC, Intel Xeon).", "r²SCAN+rVV10 elastic constants in VASP, 6 runs (99 to 102 atoms): 1,377 to 3,507 s each on 16 vCPUs (AMD EPYC, Intel Xeon).", "HSE06 levels in VASP, 4 runs (99 to 102 atoms): 189 to 385 s each on 16 vCPUs (AMD EPYC).", "r²SCAN optical spectrum in VASP, 4 runs (99 to 102 atoms): 520 to 898 s each on 16 vCPUs (AMD EPYC, Intel Xeon)."]}